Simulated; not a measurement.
{"defect": "a vacancy of O", "place": "6.0 Å from the electrode's outer plane at interface 1, in the amorphous ZrO₂", "stack": "amorphous ZrO₂ between TiN(001) electrodes", "series": ["A vacancy of O, in a stack of amorphous ZrO₂ between TiN(001) electrodes, by its depth"], "model": "The clean cell has 286 atoms and an area of 116 Å², with sides of 10.8 and 10.8 Å. It repeats the electrode and the oxide with no vacuum, so it's a shorted capacitor with two interfaces, whose outer planes of metal are 19.0 Å apart. The electrode is 5 atomic planes of rock-salt TiN(001). It has r²SCAN's lattice. The oxide has its exact formula, with no further oxygen for the electrode. So thin a glass lies partly in layers along the electrodes. The learned potential PET-MAD melted the oxide and cooled it over 19 ps to its bulk's density, with springs that kept the electrode whole and the layers from mixing. r²SCAN took the lowest of 2 such stacks, moved oxygen between its faces and its middle to let out a frozen charge, tried 28 local disturbances on it (none of the last round lowered it by over 0.06 eV), and relaxed its atoms and period. It is one model, and a real interface has many structures. A barrier comes from a straight line through the oxide's inner potentials, extended towards the metal, though in a glass they can bend. ", "method": "Plane-wave PAW DFT, with waves that fade out about a cutoff of 510 eV and end at 561, a shifted 2×2×1 k-mesh and 0.2 eV of Gaussian smearing, extrapolated to none. The meta-GGA r²SCAN and the screened hybrid HSE06 each relaxed all the atoms, and the meta-GGA LAK is a single point on r²SCAN's structures. Each functional's last run had a search for lower electronic states, and a free spin unless a note says otherwise. A hybrid gives the oxide the widest gap of these, and is the least suited to the metal. The learned potential PET-MAD relaxed 9 starts at this site. r²SCAN relaxed 1 of the resulting forms and the unrelaxed site, and then the lowest with its ions moved as for a higher and a lower charge. HSE06 began from r²SCAN's lowest, from any near rival of another charge, from the unrelaxed site, and with those moves if a level lay near the Fermi level. Before r²SCAN's lowest form was chosen, another learned potential relaxed 64 distortions of the best so far, and r²SCAN relaxed 2 of the new forms that it gave. The lattice is the clean stack's. Every formation energy includes r²SCAN's step to a 4×4×1 mesh, which is −0.03 eV. The oxide's band edges are its bulk's in the same functional, lined up by the potential at its inner atoms. A glass's lie in the tails of its bands. The cell is neutral, so any charge on the defect comes from the electrodes, whose Fermi level sets it. Every value is for this cell's 8.6 × 10¹³ defects per cm², with no correction to a lone defect. Inside the oxide that density favours smaller charges, lowers a positive defect's levels and raises a negative one's. No value has vibrations or temperature.", "known_errors": "Against 10 measured barriers for electrons, in stacks with stoichiometric interfaces, HSE06 was 1.34 eV off on average (42% of their size), mostly too low. That failed our check, as it did no better between like cases than predicting no change. Against 8 measured barriers for electrons, in stacks with oxidised interfaces, HSE06 was 0.80 eV off on average (25% of their size), mostly too low. That failed our check, as it did no better between like cases than predicting no change. A defect's shift of the barrier had the measured sign in 9 of 9 cases in HSE06, as a median over sites, though 7 of those medians were under 0.1 eV. No formation energy or size of a shift was checked. Where this model's barriers differ from a real gate's, a defect inside the oxide can take another charge there, and its energy differs by about its charge times that. In r²SCAN, doubling the cell's area (at one k-point) lowered the formation energies of charged defects inside the oxide by 0.07 to 0.21 eV in HfO₂ (four cases, averaging 3.5% of their mean size) and by 0.4 to 0.5 eV in SiO₂ (three, 23%). It moved two in amorphous Al₂O₃ by −0.1 and +0.7 eV, the second of which had rebuilt the small cell's glass, and two at an interface by up to 0.06 eV. A harder search, from other random starts, agreed within 0.02 eV in 22 of 23 sampled cases, and lowered one O vacancy in a glass by 1.4 eV (23%). Both used only PET-MAD. Further starts from another learned potential lowered 5 of 50 cases by over 0.1 eV, by a median of 0.4 eV (19%) and up to 4.8, and the method says whether this case had those. No search annealed, so a lower form can still be missed, above all in a glass.", "notes": ["It's only metastable here: a relaxation in which the vacancy hopped or its surroundings rebonded gave a lower formation energy, of about 4.20 eV in r²SCAN.", "In HSE06 and r²SCAN the bonding also changed over 5 Å from the defect (O174–Zr223 and O198–Zr202), which is particular to this model, and the bands' shifts include that dipole.", "In LAK and r²SCAN the oxide's inner atoms hold a little charge at the Fermi level, in the tails of the electrode's states or in states of their own.", "By a continuum model that is good to about a factor of two, with a charge of +2 its periodic copies raise the formation energy by roughly 0.1 eV, against a lone defect's between the same electrodes.", "In HSE06 the spins of far atoms differ from the clean stack's, which adds noise to that energy."], "conventions": "A formation energy exchanges atoms with O₂ molecules. Edges and peaks count from the Fermi level, and the near atoms' places from the defect, with z rising through the oxide from interface 1 to 2. The barrier runs from the Fermi level to the oxide's conduction edge, and HSE06's is for its own relaxed stack. The bands' shift fades towards a far electrode because the two are shorted. A peak is one in the density of Kohn–Sham states on the oxide's atoms near the defect, between −5 and +2.8 eV, and isn't a charge transition level. An orbital of both spins that lay wholly on those atoms would count as two states. The defect's charge state counts from the clean site, and is inferred from the count of electrons, the spin and the electrode's gain of Bader electrons, where those agree. Other charge states are given if they were found within 0.7 eV in r²SCAN, or 0.35 in HSE06. The electrode's gain is a tenth to four fifths of the charge, since the oxide's polarisation offsets part of it, and its outer layer can take part. The energy of moving this site's O atom elsewhere is the vacancy's formation energy plus that of the O in its new place, in a separate cell with r²SCAN's structure, so the two don't interact. A negative scavenging energy means that the electrode's interior would take it.", "the_site_in_the_clean_stack_in_r²SCAN": [{"atom": "O225", "bonds_angstrom": ["Zr 2.08", "Zr 2.09", "Zr 2.17"], "bader_charge": -1.31}], "formation_energy_eV": {"HSE06": 4.67, "LAK": 5.13, "r²SCAN": 4.99}, "inferred_charge_state": {"HSE06": "+2", "LAK": "not clear", "r²SCAN": "not clear"}, "scavenging_energies_eV": {"between the electrode's inner atoms": {"HSE06": 6.24, "LAK": 7.08, "r²SCAN": 6.61}, "in a vacancy of N that the electrode already has": {"HSE06": 0.65, "LAK": 0.63}}, "agreement_of_the_functionals": {"formation_energy": "the same sign in all, with a spread of 0.46 eV, or 9% of its mean size"}, "relaxed_structure": {"HSE06": {"bonds_angstrom": {"Zr183": {"O271": 1.93, "O282": 2.0, "O227": 2.04, "O231": 2.06, "O140": 2.23}, "Zr230": {"O153": 1.94, "O136": 2.04, "O138": 2.05, "O227": 2.06, "O283": 2.18}, "Zr281": {"O162": 1.9, "O147": 2.1, "O260": 2.1, "O185": 2.14, "O269": 2.15, "O258": 2.33}}, "distances_across_the_vacancy_angstrom": {"Zr183–Zr230": {"now": 3.72, "clean": 3.21}, "Zr183–Zr281": {"now": 4.98, "clean": 3.37}, "Zr230–Zr281": {"now": 4.72, "clean": 4.1}}, "new_bonds_between_host_atoms_angstrom": {"O140–Zr183": 2.23, "Zr183–O231": 2.06, "Zr209–O211": 2.66}, "broken_bonds_angstrom": {"O147–Zr183": 3.64, "O174–Zr223": 3.17, "Zr183–O206": 3.07, "O198–Zr202": 2.91}, "largest_move_of_a_host_atom_angstrom": {"within 5 Å": 1.31, "beyond": 0.46}, "near_atoms_angstrom": {"O162": [-1.12, 0.43, -1.74], "O147": [-1.59, 0.6, 1.53], "Zr230": [1.81, -1.24], "Zr281": [-2.27, 1.12, -0.39], "O136": [2.11, 0.55, -1.66], "O227": [2.41, -0.68, 1.17], "O138": [0.34, -2.16, -1.83], "O282": [1.76, 2.19, 0.64], "Zr183": [1.96, 1.0, 2.23], "O260": [-1.24, 2.88, 0.16], "O173": [-1.87, -2.59, 0.32], "O283": [1.16, -2.98, 0.41], "O271": [0.67, 0.17, 3.39], "O185": [-3.49, -0.49, 0.32], "Zr266": [-2.61, -1.24, 2.13], "Zr184": [-0.54, -3.64, -0.67], "Zr150": [-1.84, 2.6, 2.28], "O269": [-3.62, 0.76, -2.02], "O153": [3.35, -2.18, -1.42], "O258": [-3.79, 2.37, 0.85], "O231": [3.76, 0.56, 3.14], "O140": [2.36, 2.78, 3.52]}}, "r²SCAN": {"bonds_angstrom": {"Zr183": {"O271": 1.94, "O282": 1.99, "O227": 2.06, "O231": 2.07, "O140": 2.23}, "Zr230": {"O153": 1.96, "O136": 2.04, "O138": 2.05, "O227": 2.06, "O283": 2.19}, "Zr281": {"O162": 1.91, "O260": 2.1, "O147": 2.11, "O269": 2.13, "O185": 2.16, "O258": 2.33}}, "distances_across_the_vacancy_angstrom": {"Zr183–Zr230": {"now": 3.72, "clean": 3.21}, "Zr183–Zr281": {"now": 4.94, "clean": 3.41}, "Zr230–Zr281": {"now": 4.71, "clean": 4.12}}, "new_bonds_between_host_atoms_angstrom": {"O140–Zr183": 2.23, "Zr183–O231": 2.07}, "broken_bonds_angstrom": {"O147–Zr183": 3.57, "O174–Zr223": 3.08, "Zr183–O206": 3.06, "O198–Zr202": 2.91}, "largest_move_of_a_host_atom_angstrom": {"within 5 Å": 1.25, "beyond": 0.46}}}, "other_minima_without_the_electronic_search": {"HSE06": [{"eV_higher": 0.8, "spin_in_the_oxide_muB": 1.0}], "r²SCAN": [{"eV_higher": 0.51}, {"spin_in_the_oxide_muB": 0.6}]}, "electrons": {"HSE06": {"oxide_edges_nearest_the_defect_in_the_clean_stack_eV": {"valence": -3.98}, "those_edges_as_the_layer_of_defects_shifts_them_eV": {"valence": -4.26, "conduction": 0.81}, "peaks_that_it_adds_in_that_gap": "none found", "bader_electrons_gained_by_the_electrode": 0.82, "bader_charges": {"Zr183": 2.66, "Zr230": 2.66, "Zr281": 2.66}, "their_changes_from_the_clean_stack": {"Zr183": -0.01, "Zr230": -0.06, "Zr281": -0.01}, "spin_on_the_near_atoms_muB": 0.0, "shift_of_the_oxide's_bands_eV_by_distance_from_that_interface": {"4 Å": -0.25, "8 Å": -0.29, "10 Å": -0.32, "13 Å": -0.17, "15 Å": -0.11}}, "LAK": {"oxide_edges_nearest_the_defect_in_the_clean_stack_eV": {"valence": -3.4}, "those_edges_as_the_layer_of_defects_shifts_them_eV": {"valence": -3.65, "conduction": 0.45}, "peaks_that_it_adds_in_that_gap": "none found", "bader_electrons_gained_by_the_electrode": 0.66, "bader_charges": {"Zr183": 2.64, "Zr230": 2.64, "Zr281": 2.64}, "their_changes_from_the_clean_stack": {"Zr183": -0.01, "Zr230": -0.07, "Zr281": 0.0}, "spin_on_the_near_atoms_muB": 0.0, "shift_of_the_oxide's_bands_eV_by_distance_from_that_interface": {"4 Å": -0.24, "8 Å": -0.26, "10 Å": -0.24, "13 Å": -0.1, "15 Å": -0.03}}, "r²SCAN": {"oxide_edges_nearest_the_defect_in_the_clean_stack_eV": {"valence": -3.29}, "those_edges_as_the_layer_of_defects_shifts_them_eV": {"valence": -3.54, "conduction": 0.45}, "peaks_that_it_adds_in_that_gap": "none found", "bader_electrons_gained_by_the_electrode": 0.65, "bader_charges": {"Zr183": 2.61, "Zr230": 2.61, "Zr281": 2.61}, "their_changes_from_the_clean_stack": {"Zr183": -0.01, "Zr230": -0.06, "Zr281": -0.01}, "spin_on_the_near_atoms_muB": 0.0, "shift_of_the_oxide's_bands_eV_by_distance_from_that_interface": {"4 Å": -0.24, "8 Å": -0.28, "10 Å": -0.25, "13 Å": -0.12, "15 Å": -0.05}}}, "run_times": ["search of the defect's forms with the learned potential PET-MAD, 5 runs (285 to 287 atoms): 109 to 317 s each on 16 vCPUs (AMD EPYC, Intel Xeon).", "relaxation with r²SCAN, 24 runs (285 to 287 atoms): 113 to 3,338 s each on 16 vCPUs (AMD EPYC, Intel Xeon).", "single point with r²SCAN, 6 runs (285 to 287 atoms): 1,053 to 2,444 s each on 16 vCPUs (AMD EPYC, Intel Xeon).", "relaxations with a learned potential, and not DFT, 5 runs (285 to 287 atoms): 9 to 14 s each on one shared H100.", "single point with r²SCAN, 6 runs (285 to 287 atoms): 348 to 1,244 s each on 32 vCPUs (AMD EPYC, Intel Xeon).", "single point with HSE06, 4 runs (285 to 287 atoms): 179 to 397 s each on one H200.", "relaxation with HSE06, 4 runs (285 to 286 atoms): 32 to 260 s each on one H100.", "single point with HSE06, 3 runs (285 to 287 atoms): 239 to 375 s each on one H100.", "single point with LAK, 6 runs (285 to 287 atoms): 1,335 to 2,735 s each on 16 vCPUs (AMD EPYC, Intel Xeon).", "survey of an interstitial's places with the learned potential PET-MAD, 2 runs (287 atoms): 127 to 175 s each on 16 vCPUs (AMD EPYC, Intel Xeon).", "single point with PBEsol, 5 runs (285 to 287 atoms): 703 to 1,894 s each on 16 vCPUs (AMD EPYC, Intel Xeon)."]}